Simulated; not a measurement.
{"formula": "AgCuCdSiSe4", "space_group": "I-4", "property": "relaxed structure and formation energy", "method": {"name": "r²SCAN", "program": "dft", "known_error": "On compounds other than oxides and halides in our tests, it missed measured formation enthalpies by 0.06 eV per atom and volumes by 1.6% on average. Its competing phases and elements may have used any of our builds. Put on one zero, their energies agreed within 0.13 meV per atom in nine of ten, but about one magnetic run in fifty ended in another state."}, "notes": ["A learned potential took the relaxation's first steps, and DFT finished it. No distortion of lower symmetry was looked for, except any that an order of spins or orbitals brings, so the crystal may be unstable against one.", "The hull is built from a list of measured and predicted phases of these elements, in the same method. Most of those were relaxed by a learned potential and then loosely by DFT, which in a few left the potential's cell as it was.", "In our tests the cohesive energies of 22 transition metals missed by 0.4 eV per atom on average, and a compound carries its elements' errors in proportion.", "Our list of phases has no other structure of this formula, so none was compared.", "r²SCAN puts Cu's and Ag's filled d levels too high, so such a compound's gap is typically 0.6 to 1.1 eV too narrow, and can close."], "caution": "Some of these results are doubtful; see the notes after them.", "structure": {"cell": {"a": 5.832, "c": 11.269}, "sites": [["Ag", "2a", 0, 0, 0], ["Cu", "2b", 0, 0, 0.5], ["Cd", "2c", 0, 0.5, 0.25], ["Si", "2d", 0, 0.5, 0.75], ["Se", "8g", 0.2054, 0.2622, 0.6265]], "relaxed_in": "r²SCAN", "before_relaxation": {"source": "a calculated one from the Open Quantum Materials Database", "space_group": "I-4", "cell": {"a": 5.86, "c": 11.435}, "sites": [["Ag", "2a", 0, 0, 0], ["Cu", "2b", 0, 0, 0.5], ["Cd", "2c", 0, 0.5, 0.25], ["Si", "2d", 0, 0.5, 0.75], ["Se", "8g", 0.206, 0.2621, 0.6258]]}}, "values": {"formation_energy_eV_per_atom": -0.454, "energy_above_hull_meV_per_atom": 12, "cohesive_energy_eV_per_atom": 3.28, "band_gap_eV": 0.66, "gap_is_direct": true, "least_direct_gap_eV": 0.66, "density_g_per_cm3": 5.44, "volume_Å3_per_atom": 23.95, "magnetic_order": "none", "dimensions_of_bonding": 3, "is_polar": false, "nearest_neighbours_Å": {"Si–Se": 2.3, "Cu–Se": 2.41, "Ag–Se": 2.63, "Cd–Se": 2.69}, "neighbours": {"Ag": "4 Se at 2.63 Å [AgSe₄ tetrahedron, angles 107 to 114°]", "Cu": "4 Se at 2.41 Å [CuSe₄ tetrahedron]", "Cd": "4 Se at 2.69 Å [CdSe₄ tetrahedron, angles 106 to 118°]", "Si": "4 Se at 2.30 Å [SiSe₄ tetrahedron]", "Se": "1 Si at 2.30 Å, 1 Cu at 2.41 Å, 1 Ag at 2.63 Å and 1 Cd at 2.69 Å"}, "lowest_mixture_of_other_formulas": [{"formula": "Cd4SiSe6", "space_group": "Cc", "share_of_atoms": 0.344, "formation_energy_eV_per_atom": -0.703, "structure_is_from": "the Materials Project"}, {"formula": "Cu3SiSe4", "space_group": "I-42m", "share_of_atoms": 0.333, "formation_energy_eV_per_atom": -0.36, "structure_is_from": "OQMD"}, {"formula": "Ag8SiSe6", "space_group": "Pmn2_1", "share_of_atoms": 0.156, "formation_energy_eV_per_atom": -0.249, "structure_is_from": "Alexandria"}, {"formula": "SiSe2", "space_group": "P2_1/c", "share_of_atoms": 0.125, "formation_energy_eV_per_atom": -0.526, "structure_is_by_analogy": true}, {"formula": "Ag", "share_of_atoms": 0.042}], "energy_above_that_mixture_meV_per_atom": 12}, "notes_on_the_results": {"notes": ["With a gap as narrow as this crystal's, r²SCAN can put the wrong valley lowest, as it does in Ge.", "Through its 4 Se, Ag shares corners with 4 Cu, 4 Cd and 4 Si. Through its 4 Se, Cu shares corners with 4 Ag, 4 Cd and 4 Si. Through its 4 Se, Cd shares corners with 4 Ag, 4 Cu and 4 Si. Through its 4 Se, Si shares corners with 4 Ag, 4 Cu and 4 Cd.", "The formation energy is relative to fcc Ag, fcc Cu, hcp Cd, diamond Si and trigonal Se.", "The SiSe₂ in the mixture lies 9 meV per atom below a measured form, which is in space group Ibam (COD 2107125).", "No moments survive from a start with parallel spins.", "The band gap is direct, at Γ."]}, "run_times": {"relaxation_and_ground_state": ["The learned potential PET-MAD, first guess at the structure, which DFT may not use (8 atoms): 13 s on 4 vCPUs (AMD EPYC).", "r²SCAN single point, 3 runs (8 atoms): from 9 s (4×4×4 k-mesh, spin-polarised) to 32 s (256 k-points) on 4 vCPUs, summing to 53 s.", "r²SCAN relaxation (8 atoms, 5×5×5 k-mesh, 4 steps): 15 s on 4 vCPUs (Intel Xeon 6975P-C).", "r²SCAN single point with band energies, 2 runs (8 atoms, 128 k-points): 11 s (bands at 3 k-points) and 28 s (bands at 97 k-points) on 4 vCPUs (AMD EPYC).", "Together these used 8.0 vCPU-minutes."]}}